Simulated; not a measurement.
{"formula": "Ca2Ti3O8", "space_group": "C2/m", "property": "Seebeck coefficient against doping and temperature", "of": {"carriers": "electrons"}, "method": {"name": "Boltzmann equation at a constant relaxation time, on HSE06's bands with spin–orbit coupling, as our own script fitted them to its levels and r²SCAN's", "program": "The DFT code and BoltzTraP2 26.3.1"}, "notes": ["BoltzTraP2 interpolated the bands from 330 k-points that symmetry leaves distinct, and misses further points near the edges by about 2 meV.", "Each mass is that of one parabolic band with as many electrons and the same conductivity or Seebeck coefficient.", "The values without an axis are for grains of all orientations side by side. In so low a symmetry the axes are the conductivity's principal ones, which are found anew at each doping and temperature.", "While one sign of carrier conducts, the coefficient depends on how the relaxation time changes with energy, and not on its length. The second set of values has scattering in proportion to the density of states, which in doped crystals missed measurements by more, nearly always falling short, and sometimes had the wrong sign.", "Doping only moves the Fermi level in the static crystal's bands, which is crude at 10²¹ per cm³. Phonon drag and polarons are left out, and whether the crystal can be so doped or so heated isn't calculated.", "The remaining notes are on the crystal's structure and ground state.", "In a wide-gap oxide of Ti, V, Nb, Ta, Mo or W, the gap in r²SCAN is typically 0 to 15% below the measured edge of absorption, by our tests."], "caution": "Some of these results are doubtful; see the notes after them.", "values": {"net_doping_per_cm3": [1e+18, 1e+19, 1e+20, 1e+21], "seebeck_coefficient_microvolt_per_K": {"300 K": [-625, -428, -240, -106], "600 K": [-740, -542, -347, -167], "900 K": [-792, -594, -396, -205]}, "seebeck_coefficient_with_scattering_by_density_of_states_microvolt_per_K": {"300 K": [-546, -349, -159, -39], "600 K": [-654, -456, -262, -106], "900 K": [-724, -526, -330, -156]}, "seebeck_coefficient_by_axis_microvolt_per_K": {"best conducting": {"300 K": [-604, -407, -217, -138], "600 K": [-787, -589, -391, -200], "900 K": [-824, -626, -428, -230]}, "second": {"300 K": [-674, -477, -290, -75], "600 K": [-700, -502, -306, -126], "900 K": [-751, -553, -356, -167]}, "third": {"300 K": [-596, -399, -211, -73], "600 K": [-696, -498, -303, -124], "900 K": [-744, -546, -348, -158]}}, "conductivity_over_relaxation_time_1e18_per_ohm_m_s": {"300 K": [0.015, 0.15, 1.5, 13], "600 K": [0.013, 0.13, 1.2, 11], "900 K": [0.011, 0.11, 1.1, 10]}, "conductivity_over_relaxation_time_by_axis_1e18_per_ohm_m_s": {"best conducting": {"300 K": [0.025, 0.25, 2.4, 19], "600 K": [0.018, 0.18, 1.8, 19], "900 K": [0.018, 0.18, 1.9, 19]}, "second": {"300 K": [0.014, 0.14, 1.5, 16], "600 K": [0.017, 0.17, 1.6, 12], "900 K": [0.012, 0.12, 1.2, 9.7]}, "third": {"300 K": [0.0055, 0.054, 0.51, 3.3], "600 K": [0.0035, 0.034, 0.33, 2.5], "900 K": [0.0024, 0.024, 0.24, 1.9]}}, "fermi_level_above_the_conduction_band_bottom_eV": {"300 K": [-0.12, -0.06, 0.01, 0.11], "600 K": [-0.31, -0.19, -0.06, 0.08], "900 K": [-0.52, -0.34, -0.16, 0.04]}, "conductivity_mass_in_electron_masses": {"300 K": [1.9, 1.9, 1.9, 2.2], "600 K": [2.2, 2.2, 2.3, 2.5], "900 K": [2.6, 2.6, 2.6, 2.8]}, "seebeck_mass_in_electron_masses": {"300 K": [2.8, 2.8, 2.9, 3.9], "600 K": [3.4, 3.4, 3.4, 3.6], "900 K": [3.4, 3.4, 3.4, 3.3]}, "highest_power_factor_over_relaxation_time_1e10_W_per_m_K2_s": {"300 K": 15, "600 K": 32, "900 K": 43}, "doping_at_that_power_factor_per_cm3": {"300 K": 9e+20, "600 K": 1e+21, "900 K": 1e+21}, "seebeck_coefficient_at_that_power_factor_microvolt_per_K": {"300 K": -114, "600 K": -167, "900 K": -205}, "gap_of_these_bands_eV": 4.42}, "structure": {"cell": {"a": 11.134, "b": 6.07, "c": 5.05, "beta": 110.51}, "sites": [["Ca", "4i", 0.2747, 0, 0.8382], ["Ti", "2a", 0, 0, 0], ["Ti", "4h", 0, 0.2662, 0.5], ["O", "4i", 0.0994, 0, 0.4054], ["O", "4i", 0.3965, 0, 0.548], ["O", "8j", 0.1037, 0.2201, 0.8933]], "relaxed_in": "r²SCAN", "starting_structure": "a calculated one from the Materials Project"}, "ground_state": {"method": "r²SCAN", "program": "dft", "energy_above_hull_meV_per_atom": 9, "magnetic_order": "none"}, "notes_on_the_results": {"notes": ["The bands are r²SCAN's, corrected by a fit to HSE06's own levels at 42 k-points. Near the edges the fit misses a point that is left out of it by about 4 meV, on average.", "The bands have a gap of 4.42 eV, against a gap of 3.24 eV in r²SCAN with spin–orbit coupling.", "Within 0.3 eV of their bottom, the conduction bands have minima at the zone-boundary point k = (0, 0, 0.5) (one valley), at Γ (one valley, 0.08 eV higher) and at a point near k = (0.11, 0, 0.35) (2 valleys, 0.20 eV higher). Here k is in the reciprocal axes of the conventional cell. Valleys with a barrier of under 15 meV between them count as one.", "The highest power factor is sought among the dopings of 10¹⁷ to 10²¹ per cm³ that give the coefficient the carriers' own sign, and leave the Fermi level within 0.5 eV of the gap. At 600 and 900 K it is still rising at one of those limits."], "on_the_method": {"known_error": "In our only tests with gaps over 1 eV in r²SCAN, on three oxides and TiCoSb, whose gaps reach 2.2 eV, it fell short of all 14 measured coefficients, typically by a third."}}, "run_times": {"this_property": ["r²SCAN+SOC single point with band energies, 6 runs (13 atoms, 60 k-points): from 9 s (bands at 12 k-points) to 30 s (bands at 100 k-points) on 16 vCPUs (AMD EPYC), summing to 1.9 min.", "Gaussian-process model of a hybrid's correction to the bands, 3 runs: 2 to 3 s each on 4 vCPUs (AMD EPYC), summing to 7 s.", "HSE06+SOC single point with band energies, 2 runs (13 atoms, 30 k-points, light settings): 83 s (bands at 12 k-points) and 95 s (bands at 18 k-points) on 16 vCPUs (AMD EPYC).", "BoltzTraP2, band interpolation and Boltzmann transport (13 atoms, 14 bands, 330 irreducible k-points): 7 s on 4 vCPUs (AMD EPYC).", "BoltzTraP2, band interpolation and search for valleys (13 atoms, 14 bands, 330 irreducible k-points): 3 s on 4 vCPUs (AMD EPYC).", "Together these used 78 vCPU-minutes."]}}